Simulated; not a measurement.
{"formula": "FeCoAlGe", "space_group": "P4mm", "property": "band gap", "method": {"name": "HSE06, without phonons or spin–orbit coupling", "program": "dft", "known_error": "In our tests HSE06 closed several narrow gaps, of up to 0.3 eV, and an optical one of 0.75 eV. A zero can also be false where the real crystal has a lower symmetry."}, "notes": ["The remaining notes are on the crystal's structure and ground state.", "r²SCAN puts the magnetic metals Cr, Fe and Co too low in energy beside many of their compounds, so one that has been made can seem unstable, most of all where that element is among its competing phases.", "r²SCAN can give a metal moments that are too large, or that the real one lacks, and can choose the wrong order."], "structure": {"cell": {"a": 2.865, "c": 5.592}, "sites": [["Fe", "1a", 0, 0, 0], ["Co", "1a", 0, 0, 0.4821], ["Al", "1b", 0.5, 0.5, 0.7424], ["Ge", "1b", 0.5, 0.5, 0.2351]], "relaxed_in": "r²SCAN", "starting_structure": "a calculated one from the Alexandria database"}, "values": {"band_gap_eV": 0.0, "sizes_of_the_largest_moments_within_atomic_spheres_μB": {"Co": 0.98, "Fe": 0.31}}, "ground_state": {"method": "r²SCAN", "program": "dft", "energy_above_hull_meV_per_atom": 178, "band_gap_eV": 0.0, "magnetic_order": "ferromagnetic"}, "notes_on_the_results": {"notes": ["Neither spin has a gap at the Fermi level in HSE06."]}, "run_times": {"this_property": ["HSE06 single point with band energies (4 atoms, 432 k-points, bands at 8 k-points, spin-polarised): 60 s on 16 vCPUs (Intel Xeon).", "HSE06 single point (4 atoms, 432 k-points, spin-polarised): 38 s on 16 vCPUs (Intel Xeon).", "Together these used 26 vCPU-minutes."]}}